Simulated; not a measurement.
{"material": "amorphous Ti₆₁Si₃₉ oxide", "nominal_atomic_percent": {"O": 66.67, "Si": 13.0, "Ti": 20.33}, "how_its_cells_were_made": "The learned potential PET-MAD-S 1.6 cooled 6 melts of about 100 atoms (starting temperature 3600 to 4100 K) at 80 to 90 K/ps, with its pressure corrected to DFT's, to 45% of their starting temperature, and then to 300 K in a few ps. VASP, in r²SCAN+rVV10 without spin, then relaxed each glass's atoms and volume at 0 K. Springs kept the hot anions from pairing. So fast a quench leaves more disorder than a real glass has, and the composition may really crystallise or unmix.", "cells": 6, "density": {"method": "The volume that VASP's r²SCAN+rVV10 gave after the learned potential's quench.", "known_error": "It was 4% from the measured density (root mean square) in 45 oxide glasses and dense films.", "g_per_cm3": 3.1}, "thermal_conductivity": {"method": "Calculated by the harmonic theory of Allen and Feldman, in r²SCAN+rVV10 without spin, by our plane-wave PAW DFT code. That relaxed each cell's atoms again at its volume, to 0.003 eV/Å, and found its force constants by perturbation theory, at 500 eV and Γ. They were interpolated to 4×4×4 wavevectors, with the long-ranged forces of the Born charges. A mode's diffusivity sums its couplings to the others by the heat flux, and we gave that sum's delta function a Gaussian's standard deviation of 1.3 to 1.4 meV, which is four spacings of the lower half of the modes. The modes have Bose–Einstein statistics, and the structure is frozen at every temperature. Anharmonicity, the long free paths of sound waves, any electrons' heat and a film's interfaces are left out.", "known_error": "It usually reads low, and it failed its check on films. For about 55 bulk oxide glasses at room temperature, it gave a median 0.8 of the measured value, and 0.65 to 1.1 for eight in ten. About a quarter of those were measured as diffusivities, which we multiplied by our own heat capacities. For 19 oxide and nitride films the median was 0.8 too, but that range was 0.5 to 1.6, and it predicted the changes between one laboratory's films no better than assuming none. In–Zn and In–Ga–Zn oxides read 0.45 to 0.75, and no oxide of Hf or Zr could be checked. Other temperatures are nearly unchecked, and the cold values can be much lower still, as Si₃N₄'s was at 100 K.", "numerical_tests": "In tests on three to fourteen oxide cells each, other k-points, a higher cutoff or HSE06 moved the value at 300 K by under 2%. Twice the atoms moved Al₂O₃'s by 2%, and SiO₂'s by −1 ± 8%. VASP's force constants, with our own sum, agreed within 3% in two cells.", "cautions": ["Some of these results are doubtful; see the notes after them."], "at_300_k_w_per_m_k": 0.961, "its_standard_error_over_the_cells": 0.01, "by_cell_at_300_k_w_per_m_k": {"1": 0.966, "2": 0.935, "3": 0.948, "4": 0.936, "5": 0.949, "6": 1.03}, "thermal_diffusivity_at_300_k_mm2_per_s": 0.446, "by_temperature_w_per_m_k": {"100 K": 0.468, "150 K": 0.655, "200 K": 0.788, "250 K": 0.887, "300 K": 0.961, "400 K": 1.06, "500 K": 1.12, "600 K": 1.16}, "notes_on_the_results": {"cautions": ["In cells 5 and 6, some interpolated modes away from Γ are imaginary, and are left out."]}}, "minimum_thermal_conductivity": {"method": "Cahill and Pohl's formula, for comparison, with the speeds of sound from Voigt's averages of VASP's r²SCAN+rVV10 elastic constants. For those a learned potential proposed how the ions follow a strain.", "known_error": "For about 75 oxides and nitrides, the value at 300 K was a median 1.0 times the measured one, and 0.7 to 1.6 for eight in ten. Such cells' Young's moduli average about a fifth under the measured ones, so the speeds are probably a tenth low.", "longitudinal_and_transverse_speeds_km_per_s": [5.65, 3.09], "at_300_k_w_per_m_k": 1.0, "at_high_temperature_w_per_m_k": 1.2}, "thermodynamics": {"method": "Our harmonic sums over the same r²SCAN+rVV10 modes of our DFT code, at constant volume.", "known_error": "They weren't checked against measurements. They leave out anharmonicity, expansion, the glass transition and the configurational entropy.", "heat_capacity_j_per_g_k": {"100 K": 0.256, "150 K": 0.403, "200 K": 0.523, "250 K": 0.618, "300 K": 0.694, "400 K": 0.8, "500 K": 0.867, "600 K": 0.911}, "vibrational_entropy_at_300_k_j_per_k_and_mole_of_atoms": 16.2, "zero_point_energy_mev_per_atom": 86.6}, "vibrations": {"method": "Our sums over the same harmonic r²SCAN+rVV10 modes and Allen–Feldman diffusivities of our DFT code, with the cells pooled. A participation ratio is 1 where all atoms share a mode's energy equally.", "known_error": "They weren't checked against measurements. In four cells of various glasses, VASP's wavenumbers agreed within about 5 cm⁻¹ (root mean square). So small a cell describes the lowest band poorly, and overstates a localised mode's participation ratio.", "columns": ["per cent of the modes", "their mean diffusivity in mm²/s", "per cent of the conductivity at 300 K", "their mean participation ratio at Γ", "per cent of the infrared intensity at Γ, by the Born charges of every cell"], "by_wavenumber_per_cm": {"0 to 100": [6.0, 0.851, 16.9, 0.43, 0.3], "100 to 200": [14.4, 0.6, 27.6, 0.48, 2.0], "200 to 300": [15.5, 0.457, 21.0, 0.47, 5.3], "300 to 400": [14.3, 0.356, 13.6, 0.45, 11.6], "400 to 500": [11.3, 0.279, 7.2, 0.37, 13.2], "500 to 600": [9.0, 0.305, 5.3, 0.35, 13.9], "600 to 700": [7.4, 0.272, 3.2, 0.28, 12.2], "700 to 800": [5.8, 0.285, 2.1, 0.24, 9.6], "800 to 900": [4.6, 0.246, 1.1, 0.18, 9.6], "900 to 1000": [5.3, 0.269, 1.1, 0.18, 12.5], "1000 to 1100": [4.3, 0.286, 0.7, 0.14, 6.9], "1100 to 1200": [2.0, 0.174, 0.2, 0.06, 2.7], "1200 to 1300": [0.2, 0.044, 0.0, 0.02, 0.3]}}, "dielectric_response": {"method": "Perturbation theory in r²SCAN+rVV10 by our DFT code, on a shifted 2×2×2 mesh, with the ions' part from the harmonic modes at Γ. One soft mode can dominate that part in a cell, so these are medians over every cell.", "known_error": "These weren't themselves checked against measurements. In 356 oxide cells both constants were a median 2% above those of a method in VASP, whose static constant erred by about 25% against measured oxides. That one was 1.6 to 1.8 times too high for five of nine films with much La or Zr, and only 0.4 to 0.6 of the four highest measured constants, those of Nb₂O₅, SrTa₂O₆, LaLuO₃ and a bismuth borate.", "electronic_dielectric_constant": 3.75, "static_dielectric_constant": 12.2, "mean_born_charges_e": {"O": -2.17, "Si": 3.82, "Ti": 4.68}}, "run_times": ["r²SCAN+rVV10 relaxation, perturbation theory with a field and Allen–Feldman sums in our DFT code, 6 runs (99 to 102 atoms): 469 to 590 s each on 16 vCPUs (AMD EPYC)."]}